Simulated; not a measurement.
{"formula": "Ti8Sn", "space_group": "I4/mmm", "property": "magnetic ground state among collinear orders", "method": {"name": "r²SCAN", "program": "dft", "known_error": "On metals with no moment on V to Ni or in an f shell in our tests, it told rightly whether a magnet has a net moment or is an antiferromagnet in 4 of 7, gave moments to 7 of 18 that have no magnetic order, and made weak magnets' moments several times too large. Its competing phases and elements may have used any of our builds. Put on one zero, their energies agreed within 0.13 meV per atom in nine of ten, but about one magnetic run in fifty ended in another state."}, "notes": ["The moments are spins alone, and a site's is that within a sphere whose radius is about 0.4 of its atom's shortest bond.", "A label such as Ti1 counts that element's sites, in the structure's order.", "The values with spin–orbit coupling rest on a further run, with no atom moved and the spins started along c. All the others leave it out."], "caution": "Some of these results are doubtful; see the notes after them.", "values": {"magnetic_order": "antiferromagnetic", "kind_of_order_is_decided_in_this_method": false, "net_moment_μB_per_formula_unit": 0.0, "site_moments_μB": {"Ti1": [0.28, -0.28]}, "with_spin_orbit": {"sizes_of_spin_moments_μB": {"Ti": {"from": 0.0, "to": 0.28}}}, "without_it_on_the_same_k_points": {"sizes_of_spin_moments_μB": {"Ti": {"from": 0.0, "to": 0.28}}}, "list_of_orders": [{"order": "the ground state's order (spins opposed in all of the Ti1–Ti1 pairs at 2.82 Å)", "energy_meV_per_magnetic_atom": -0.6}, {"order": "no moments", "energy_meV_per_magnetic_atom": 0}]}, "structure": {"cell": {"a": 8.945, "c": 3.972}, "sites": [["Ti", "8h", 0.329, 0.329, 0], ["Ti", "8i", 0.3378, 0, 0], ["Sn", "2a", 0, 0, 0]], "relaxed_in": "r²SCAN", "starting_structure": "a calculated one from the Alexandria database"}, "ground_state": {"method": "r²SCAN", "program": "dft", "energy_above_hull_meV_per_atom": 42}, "notes_on_the_results": {"notes": ["By their coarse meshes of k-points, the list's energies can be several meV off.", "The magnetic order is undecided, since the lowest states are too close to rank with confidence. The values are for one of them. Spins are opposed in all of the Ti1–Ti1 pairs at 2.82 Å and in half at 3.06 Å. The spins form alternating (100) layers, 1.4 to 3.1 Å apart. DFT often gives a metal weak moments that the real one lacks, so this one's may not be real.", "This is the lowest state found from nine collinear starts. The list's distances and energies, per magnetic atom, are from rougher runs with fewer k-points, on the structure relaxed from parallel spins. With the full k-points, and relaxed only where that promised a gain, this state lies 0.6 meV per magnetic atom below the state without moments. Relaxing this order promised next to no gain, so its structure is the one to which the parallel start relaxed. The atoms that count as magnetic here are half of the Ti."]}}